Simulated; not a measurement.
{"formula": "C18H13Br", "space_group": "P-1", "property": "spin–orbit splittings at the band edges", "method": {"name": "r²SCAN with spin–orbit coupling", "program": "dft", "known_error": "In our tests on 11 semiconductors with no atom heavier than tellurium, r²SCAN's split-off energies were typically 5% under the measured ones (in Carrier and Wei, arXiv:cond-mat/0403409), while its gaps are usually too narrow, and its spin splittings have had only one test against measurement (Sakano et al., arXiv:1205.3005)."}, "notes": ["The bands, and so the gap, were made self-consistent with spin–orbit coupling, with no atom moved.", "The crystal has an inversion, which with time reversal keeps every level twofold, so no band's spins are split.", "Coordinates of k are in the reciprocal axes of the conventional cell.", "The remaining notes are on the crystal's structure and ground state.", "In a crystal of molecules, the gap in r²SCAN+rVV10 was typically 35 to 45% narrower than by G₀W₀ in our tests."], "values": {"r²SCAN_gap_without_the_coupling_eV": 3.44, "r²SCAN_gap_with_the_coupling_eV": 3.44, "valence_top_at": "zone-boundary point k = (0.5, 0.5, 0.5)", "conduction_bottom_at": "near k = (0.42, 0.17, 0.5)", "valence_spin_splitting_meV": 0, "valence_spin_splitting_coefficient_α_eV_Å": 0, "conduction_spin_splitting_meV": 0, "conduction_spin_splitting_coefficient_α_eV_Å": 0}, "structure": {"cell": {"a": 6.967, "b": 9.59, "c": 10.211, "alpha": 83.56, "beta": 80.14, "gamma": 77.77}, "sites": [["C", "2i", 0.0101, 0.1771, 0.4424], ["C", "2i", 0.0501, 0.8361, 0.6779], ["C", "2i", 0.0756, 0.7049, 0.4851], ["C", "2i", 0.1953, 0.7295, 0.7286], ["C", "2i", 0.2134, 0.1135, 0.8608], ["C", "2i", 0.2238, 0.6005, 0.5328], ["C", "2i", 0.2275, 0.6071, 0.9502], ["C", "2i", 0.2427, 0.2353, 0.7789], ["C", "2i", 0.2418, 0.7303, 0.8646], ["C", "2i", 0.258, 0.6023, 0.0811], ["C", "2i", 0.2824, 0.6124, 0.6538], ["C", "2i", 0.2898, 0.8484, 0.9132], ["C", "2i", 0.3022, 0.718, 0.1313], ["C", "2i", 0.3202, 0.9786, 0.8265], ["C", "2i", 0.3181, 0.84, 0.0463], ["C", "2i", 0.3828, 0.2244, 0.664], ["C", "2i", 0.4616, 0.9688, 0.711], ["C", "2i", 0.4945, 0.0913, 0.6314], ["H", "2i", 0.0198, 0.0726, 0.2651], ["H", "2i", 0.026, 0.6942, 0.3924], ["H", "2i", 0.1254, 0.0955, 0.4798], ["H", "2i", 0.1042, 0.1224, 0.9505], ["H", "2i", 0.1549, 0.339, 0.8042], ["H", "2i", 0.1877, 0.5167, 0.9143], ["H", "2i", 0.291, 0.509, 0.4757], ["H", "2i", 0.3247, 0.7143, 0.2339], ["H", "2i", 0.3577, 0.93, 0.0837], ["H", "2i", 0.407, 0.3188, 0.5999], ["H", "2i", 0.3959, 0.5302, 0.6926], ["H", "2i", 0.3939, 0.916, 0.457], ["H", "2i", 0.4533, 0.1354, 0.3152], ["Br", "2i", 0.228, 0.4345, 0.1947]], "relaxed_in": "r²SCAN+rVV10", "starting_structure": "a measured one from the Crystallography Open Database"}, "ground_state": {"method": "r²SCAN+rVV10", "program": "dft", "energy_above_hull_meV_per_atom": 161, "magnetic_order": "none"}, "notes_on_the_results": {"notes": ["Without the coupling, neither edge is a threefold level that lies clear of the other bands, so no split-off energy is given.", "The remaining notes are on the crystal's structure and ground state.", "Its volume ends 8% smaller than in the measured structure from which it began. The calculation leaves out thermal and zero-point expansion."]}, "run_times": {"this_property": ["r²SCAN single point, 2 runs (64 atoms): 5 s (18 k-points) and 12 s (60 k-points) on 16 vCPUs (AMD EPYC).", "r²SCAN single point with band energies, 2 runs (64 atoms, 18 k-points): 12 s (bands at 46 k-points) and 15 s (bands at 81 k-points) on 16 vCPUs (AMD EPYC).", "r²SCAN+SOC single point with band energies (64 atoms, 18 k-points, with a search for the band edges over many further k-points): 26 s on 16 vCPUs (Intel Xeon).", "Together these used 19 vCPU-minutes."]}}